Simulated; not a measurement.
{"formula": "ZrW2O8", "space_group": "P2_13", "property": "the elastic constants, and the bulk, shear and Young's moduli", "method": {"name": "small strains, starting from the crystal as relaxed in RPBE", "program": "our DFT code", "run_in": "RPBE", "as_run": ["Our DFT code strained the relaxed crystal, in RPBE."], "in_general": "The cell is strained slightly along each independent direction, its atoms are relaxed, and the elastic constants are read from the stresses, in the ground state's own method and magnetic order. The moduli are Hill's means for a dense polycrystal at 0 K. They say how a perfect crystal gives at first, and nothing of when it yields or breaks. Our DFT code, VASP or ABINIT gives the forces and stresses, and our own scripts fit the constants to them. Outside our DFT code they also relax the atoms, and they correct VASP's stress for its cutoff."}, "notes": ["Our DFT code strained the relaxed crystal, in RPBE."], "values": {"bulk_modulus_in_GPa": 75, "shear_modulus_in_GPa": 30, "Young's_modulus_in_GPa": 80}, "structure": {"cell": {"a": 9.363}, "sites": [["Zr", "4a", 0.2498, 0.2498, 0.2498], ["W", "4a", 0.5895, 0.5895, 0.5895], ["W", "4a", 0.8568, 0.8568, 0.8568], ["O", "4a", 0.4833, 0.4833, 0.4833], ["O", "4a", 0.7493, 0.7493, 0.7493], ["O", "12b", 0.0421, 0.8128, 0.8216], ["O", "12b", 0.0435, 0.3022, 0.1833]], "relaxed_in": "RPBE", "starting_structure": "a measured one from the Crystallography Open Database"}, "notes_on_the_results": {"notes": ["Elastic constants in GPa (atoms relaxed under strains of about 1%): C₁₁ = 121, C₁₂ = 52.0, C₄₄ = 28.0.", "A polycrystal, by Hill's mean: bulk modulus 74.9 GPa, shear modulus 30.4 GPa, Young's modulus 80.3 GPa, Poisson's ratio 0.32."]}, "run_times": {"this_calculation": ["Our DFT code, RPBE relaxation in a fixed cell for the elastic constants, 3 runs (44 atoms, 3×3×3 k-mesh): from 12 s (3 steps) to 1.7 min (7 steps) on 16 vCPUs, summing to 3.6 min."]}}